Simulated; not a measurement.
{"formula": "Sr2ZnO3", "space_group": "Pnma", "property": "point defect", "of": {"defect": "Li on Sr's site", "site": ["Sr", "4c", 0.2196, 0.25, 0.9514]}, "method": {"name": "HSE06 supercell at one k-point, with the atoms held where r²SCAN left them after a search in PBEsol, and corrected for its size", "program": "VASP 6.6.1, with our DFT code for the band gap and the permittivities, and pydefect 0.10.1 for the correction", "known_error": "Only two deep acceptors' levels were checked, which were 0.06 and 0.13 eV deeper than measured; it binds localised holes less deeply than our study in r²SCAN, by up to 2 eV in the widest gaps."}, "notes": ["Only the nearest neighbours are listed, so longer bonds may be left out.", "The remaining notes are on the crystal's structure and ground state.", "The gap in r²SCAN is typically 20 to 30% too narrow, by our tests."], "caution": "Some of these results are doubtful; see the notes after them.", "structure": {"cell": {"a": 7.222, "b": 3.485, "c": 13.917}, "sites": [["Sr", "4c", 0.0912, 0.25, 0.2175], ["Sr", "4c", 0.2196, 0.25, 0.9514], ["Zn", "4c", 0.1121, 0.25, 0.6248], ["O", "4c", 0.0197, 0.25, 0.4], ["O", "4c", 0.1655, 0.25, 0.7667], ["O", "4c", 0.363, 0.25, 0.5711]], "relaxed_in": "r²SCAN", "starting_structure": "a guess, made by putting other elements into another crystal's structure, and relaxing or resizing it with learned potentials"}, "values": {"host_band_gap_eV": 4.3, "stable_charges": [0, -1], "further_charges_may_be_stable": true, "transition_levels": [{"charges": "0/-1", "above_valence_band_eV": null, "below_conduction_band_eV": null}]}, "ground_state": {"method": "r²SCAN", "program": "our DFT code", "energy_above_hull_meV_per_atom": 6, "magnetic_order": "none"}, "notes_on_the_results": {"notes": ["Charges from +1 to −1 were calculated, in a supercell of 96 atoms whose images lie 10.0 Å apart. There, at one mean-value k-point, away from Γ, VASP relaxed ten defect structures with PBEsol, and then, with r²SCAN, the best at each charge that the defect held. A relaxation stops, often at its first step in the second functional, once it is predicted to gain under 4 meV more in the first or 8 meV in the second, and that gain is counted. One that runs out of steps may have up to 50 meV left. The size correction (after Kumagai and Oba) uses a static permittivity of 12.6 to 13.7 by axis. Of two sites it is on the one that is lowest at a charge of −1, by 0.14 eV in PBEsol. Its other charges were started only there, and on another site its levels may differ.", "VASP then ran HSE06 on two of the defect's structures and on the perfect cell, with the atoms held. Those are the states that were stable in r²SCAN or might become so, and the hybrid hasn't tested any other charge. The valence-band top is the perfect cell's highest level, moved by r²SCAN's step from its k-point to the true top, and the gap of 4.3 eV is HSE06's by our DFT code.", "As the Fermi level rises through the gap, the defect's charge goes from 0 to −1. (0/−1) isn't settled: at a charge of 0, the study in r²SCAN, with self-interaction taken out, traps its hole, and the hybrid binds it less than that study does, and by under 0.6 eV if at all, on a structure from that study. It isn't known whether the defect can turn positive.", "Counting from the valence-band top, the study from r²SCAN's energies, in the same gap, has (0/−1) at 0.94 eV. That study's energy at a charge of 0 isn't plain r²SCAN's, whose self-interaction tends to spread a carrier. The trapped hole's energy is taken from its orbital, as calculated in the same structure without that carrier.", "At a charge of −1, it has 3 O at 1.97 to 2.00 Å, where Sr had 7 O at 2.48 to 3.00 Å and 1 Zn at 3.03 Å (of which 1 Zn is now 3.79 Å away and 4 O are now 3.27 to 3.55 Å away), and lies 0.9 Å off the site.", "With self-interaction taken out, the study in r²SCAN traps a hole 0.94 eV from the valence-band top, at a charge of 0. Methods can differ by half an eV or more on such a carrier, even on one structure.", "These further numbers aren't settled. A state at a charge of 0 isn't counted, since a carrier is bound less than in r²SCAN with its self-interaction taken out. If it is counted, then by HSE06's own states, at 0 and −1, (0/−1) lies 0.56 eV above the valence-band top.", "No starting structure put a second hole into the first one's distortion, so a state with two may lie lower than any here, which would deepen its level or add one.", "HSE06 often makes so wide a gap too narrow, by a few tenths of an eV or, in the widest, by over 2 eV, so levels may lie further from one edge or both than is given, and one just inside the true gap may be missed."]}, "run_times": {"this_property": ["Our DFT code, r²SCAN single point (24 atoms, 30 k-points): 18 s on 4 vCPUs (AMD EPYC).", "Our DFT code, HSE06 single point (24 atoms, 24 k-points): 64 s on 16 vCPUs (AMD EPYC).", "Our DFT code, r²SCAN single point with band energies (24 atoms, 72 k-points, bands at 4 k-points): 26 s on 4 vCPUs (AMD EPYC).", "Our DFT code, r²SCAN DFPT Γ-point phonons, permittivity and Born charges with their ground state (24 atoms, 30 k-points, further k-points of its own for the field's response): 78 s on 16 vCPUs (AMD EPYC).", "pydefect, finite-size charge corrections, 19 runs: 2 to 5 s each on 4 vCPUs, summing to 63 s.", "Its runs, timed or not, include those on the perfect crystal, and the semilocal search for the defect's structures."]}}